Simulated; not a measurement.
{"formula": "CsAsF4", "space_group": "P2_1", "property": "elastic stiffness", "method": {"name": "r²SCAN, from the stresses under strains of about 1% with the atoms relaxed, at 0 K", "program": "dft", "known_error": "In our tests of r²SCAN on semiconductors and insulators without moments, the bulk modulus was typically 6% from the measured one (167 crystals), and the shear modulus 4%, mostly too high (57)."}, "notes": ["The constants are the independent ones, in Voigt's notation, with x along a and y in the plane of a and b.", "The first three moduli are a polycrystal's, as Hill's means of Reuss's and Voigt's bounds, and they give the sound speeds and the Debye temperature. The hydrostatic bulk modulus is a single crystal's, in the limit of zero pressure. The minimum conductivity is Cahill's estimate of what vibrations alone would carry in the same solid fully disordered, at high temperature, and isn't the crystal's.", "An elastically stable crystal can still have unstable vibrations.", "The remaining notes are on the crystal's structure and ground state.", "The gap of a halide in r²SCAN is typically 25 to 35% too narrow, by our tests."], "caution": "Some of these results are doubtful; see the notes after them.", "values": {"bulk_modulus_GPa": 14.7, "shear_modulus_GPa": 5.7, "young_modulus_GPa": 15.2, "poisson_ratio": 0.33, "elastically_stable": true, "elastic_constants_GPa": {"C11": 23.6, "C12": 13.2, "C13": 11.3, "C22": 21.5, "C23": 6.6, "C33": 30.5, "C44": 2.7, "C55": 5.9, "C66": 9.4, "C15": 2.4, "C25": -0.1, "C35": 5.4, "C46": -0.7}, "density_g_per_cm3": 3.76, "hydrostatic_bulk_modulus_GPa": 14.1, "bulk_modulus_bounds_GPa": [14.1, 15.3], "shear_modulus_bounds_GPa": [4.9, 6.6], "universal_anisotropy_index": 1.8, "bulk_over_shear_modulus": 2.57, "young_moduli_along_x_y_z_GPa": [13.4, 13.7, 21.8], "linear_compressibilities_along_x_y_z_per_TPa": [17.7, 27.6, 25.6], "longitudinal_sound_speed_km_per_s": 2.44, "transverse_sound_speed_km_per_s": 1.23, "mean_sound_speed_km_per_s": 1.38, "debye_temperature_K": 149, "minimum_lattice_thermal_conductivity_W_per_m_K": 0.36}, "structure": {"cell": {"a": 6.611, "b": 4.809, "c": 8.495, "beta": 111.87}, "sites": [["Cs", "2a", 0.0985, 0, 0.282], ["As", "2a", 0.4565, 1.0081, 0.8086], ["F", "2a", 0.1544, -0.0049, 0.6623], ["F", "2a", 0.233, 0.4756, 0.0892], ["F", "2a", 0.4529, 0.6437, 0.7804], ["F", "2a", 0.4963, 0.586, 0.3769]], "relaxed_in": "r²SCAN", "starting_structure": "a measured one from the Crystallography Open Database"}, "ground_state": {"method": "r²SCAN", "program": "dft", "energy_above_hull_meV_per_atom": 0, "magnetic_order": "none"}, "notes_on_the_results": {"notes": ["The crystal is so anisotropic that its polycrystal's shear modulus, and what follows from that, is only a rough guide."]}, "run_times": {"this_property": ["r²SCAN relaxation in a fixed cell for the elastic constants, 9 runs (12 atoms, 72 k-points): from 11 s (3 steps) to 22 s (6 steps) on 16 vCPUs (AMD EPYC), summing to 2.6 min."]}}